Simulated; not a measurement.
{"formula": "La6IrIn2", "space_group": "P-62m", "property": "Bader charges", "method": {"name": "r²SCAN, with Bader's analysis of the density", "program": "our DFT code", "known_error": "In our tests on over 100 crystals, our DFT code's and VASP's mean charges of an element differed by 0.01 e in the median, and by about 0.3 e at most, in perchlorates, where our DFT code's match a calculation with all the electrons."}, "notes": ["Sites are numbered by element in the order of the structure's list, and are given only where an element's atoms differ by 0.05 e or more.", "A range is over the atoms of one site, which the magnetic order or its distortion makes unlike.", "A Bader charge is not an oxidation state: in a salt it's usually smaller, and in an alloy it also counts how the atoms share the space.", "Our own script averages the atoms' charges, and gives any maximum of the density on a bond between two like atoms of a non-metal or metalloid to those atoms.", "Electrons between the atoms, as in an electride, count as an atom's unless the density has a maximum there.", "The values leave out spin–orbit coupling."], "caution": "The crystal's structure or ground state is in some doubt; see the notes after the results.", "structure": {"cell": {"a": 9.153, "c": 3.985}, "sites": [["La", "3f", 0.4011, 0, 0], ["La", "3g", 0.7651, 0, 0.5], ["Ir", "1a", 0, 0, 0], ["In", "2d", "1/3", "2/3", 0.5]], "relaxed_in": "r²SCAN", "starting_structure": "a calculated one from the Alexandria database"}, "values": {"mean_charges_e": {"La": 0.91, "Ir": -2.22, "In": -1.62}, "charges_of_unlike_sites_e": {"La1": {"from": 0.88, "to": 0.93}, "La2": 0.91}, "mean_basin_volumes_Å3": {"La": 29.1, "Ir": 32.4, "In": 41.0}}, "ground_state": {"method": "r²SCAN", "program": "our DFT code", "energy_above_hull_meV_per_atom": 50, "magnetic_order": "ferrimagnetic", "kind_of_order_is_decided_in_this_method": false}, "notes_on_the_results": {"notes": ["The remaining notes are on the crystal's structure and ground state.", "The magnetic order is undecided, since the lowest states are too close to rank with confidence. DFT often gives a metal weak moments that the real one lacks, so this one's may not be real.", "In its magnetic order, a distortion shifts atoms by up to 0.04 Å, which is averaged out in the structure that is given."]}, "run_times": {"this_property": ["Our DFT code, r²SCAN single point with Bader charges, 2 runs (9 atoms, 432 k-points, spin-polarised): 80 s to 2.8 min each on 16 vCPUs (AMD EPYC)."]}}